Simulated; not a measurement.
{"formula": "Ni2Te3O8", "space_group": "C2/c", "property": "band gap and magnetic moments under pressure", "method": {"name": "r²SCAN+U (U = 2.4 eV on Ni), from cells of slightly less and more volume with the shape and atoms relaxed, at 0 K", "program": "dft", "known_error": "In our tests of r²SCAN on nine mostly stiff crystals without moments, the gap's dE/d ln V was on average 1.0 eV from the measured one and its dE/dP 7 meV per GPa, though a soft crystal's error per GPa can be many times that, and those tests say nothing of a magnet's slopes."}, "notes": ["The slopes leave out spin–orbit coupling, which can change them.", "The remaining notes are on the crystal's structure and ground state.", "In our tests on oxides of divalent Mn or Ni, the gap in r²SCAN with a U was mostly too narrow, by up to 1.8 eV.", "r²SCAN+U can choose the wrong magnetic order, or give one to a crystal that really has none."], "caution": "Some of these results are doubtful; see the notes after them.", "values": {"gap_slope_with_pressure_meV_per_GPa": null, "gap_slope_with_log_volume_eV": null, "least_direct_gap_slope_with_log_volume_eV": 1.6, "log_moment_slope_with_log_volume": 0.03, "hydrostatic_bulk_modulus_GPa": 57.1}, "structure": {"cell": {"a": 12.466, "b": 5.219, "c": 11.499, "beta": 98.56}, "sites": [["Ni", "8f", 0.2351, 0.1796, 0.3559], ["Te", "4e", 0, 0.8221, 0.25], ["Te", "8f", 0.1353, 0.1835, 0.0572], ["O", "8f", 0.0815, 0.0515, 0.3539], ["O", "8f", 0.113, 0.1468, 0.6322], ["O", "8f", 0.2014, 0.3447, 0.1966], ["O", "8f", 0.2343, 0.4911, 0.974]], "relaxed_in": "r²SCAN+U (U = 2.4 eV on Ni)", "starting_structure": "a calculated one from the Materials Project"}, "ground_state": {"method": "r²SCAN+U", "program": "dft", "energy_above_hull_meV_per_atom": 0, "band_gap_eV": 3.49, "band_gap_with_spin_orbit_eV": 3.46, "magnetic_order": "antiferromagnetic"}, "notes_on_the_results": {"notes": ["With 2% less and more volume (steps of 0.02 in ln V), and the shape and atoms relaxed, in the same magnetic order, the pressure changes by +1.20 and −1.08 GPa, which is a bulk modulus of 57.1 GPa. Each 1% of volume changes a by 0.34%, b by 0.35% and c by 0.30%, and the angles too.", "The r²SCAN+U gap changes by −109 meV when squeezed and by +43 meV when stretched. Those make no single slope, as the bottom of the conduction bands moves to another k-point when stretched. The squeezed side alone gives a dE/d ln V of 5.47 eV and the stretched side 2.16, and neither counts as a result.", "The least direct gap changes by −35 meV when squeezed and by +29 meV when stretched, so its dE/d ln V is 1.60 eV and its dE/dP is −28.0 meV per GPa.", "The integral of the spin density's size, which is 0.30 μB per atom, changes by −0.05% when squeezed and by +0.05% when stretched, so d ln m/d ln V is 0.03."]}, "run_times": {"this_property": ["r²SCAN+U relaxation in a fixed cell, 7 runs (52 atoms, 60 k-points, spin-polarised): from 99 s (3 steps) to 3.4 min (6 steps) on 16 vCPUs (AMD EPYC), summing to 20 min.", "r²SCAN+U single point with band energies, 3 runs (52 atoms, 60 k-points, spin-polarised): from 70 s (bands at 21 k-points) to 1.9 min (bands at 49 k-points) on 16 vCPUs (AMD EPYC), summing to 4.9 min.", "Together these used 6.6 vCPU-hours."]}}